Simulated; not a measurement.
{"material": "amorphous La₁O₀.₉₁N₀.₃₉ on 4H-SiC", "family": "amorphous insulators on GaN and silicon carbide", "design": {"channel": "4H-SiC", "host": "La", "guest": null, "share": 0.3, "nitrogen": 0.3}, "what": "one cell of amorphous La₁O₀.₉₁N₀.₃₉", "formula": "La40N16O36", "method": "Quenched from the melt with the learned potential PET-MAD, which also gave the vibrations, and relaxed with its cell in r²SCAN (our DFT code). The gap with vibrations is from one snapshot, so its difference from the gap at rest is noisy. A gap is at Γ. It passes over one filled level for every 20 anions, and up to as many empty ones that are spread over fewer than ten atoms. The optical permittivity is from r²SCAN in VASP.", "check_against_measurements": {"summary": "Barriers for holes were compared with 18 photoemission values from three groups, mostly of simple oxides on GaN. A change of insulator within one group's values was 0.63 eV off, against 1.03 eV for predicting no change, but among the metal oxides alone it was hardly better than predicting no change. Barriers for electrons failed the same check (1.6 eV off, no better than no change), and oxynitrides, the interface's own dipole and the other properties are unchecked.", "properties": {"barrier for holes": {"bar": "missed, with an error in a change of 0.63 eV, where 0.5 was allowed and predicting no change gives 1.03", "least_change_taken_as_resolved": "0.65 eV"}}, "failed": {"barrier for electrons": "an error in a change of 1.63 eV, against a bar of 0.50 and 1.60 for predicting no change"}}, "known_limit": "Against 12 measured cases on GaN and SiC, ten of this method's conduction edges were within about 0.8 eV, as often high as low. MgO's was about 3 eV too low, and that of an oxide of Al and Ti 1.5 eV too high. So a change in the barrier for electrons between insulators was no better than predicting none.", "caveats": ["By our own rule, a cell is partly crystallised if its cations' strongest Bragg peak is over half a perfect crystal's. Glassy ones have 0.15 to 0.4 of it, and some lie between.", "The hybrid's gaps of these glasses can miss those of real films by about 2 eV either way. Silica's is 9.9 eV against a measured 8.9 (Afanas'ev and Stesmans, 2000), and MgO's barriers on GaN are 2.3 eV for holes and 0.1 for electrons, against a measured 1.2 and 2.8 (Supardan and colleagues, 2019)."], "quench_ps": 14.1, "partly_crystallised": false, "density_g_cm3": 5.824, "optical_permittivity_zz": 4.992, "gap_ev": {"r2scan": 1.525, "hse06": 2.175, "dielectric_dependent_pbe0": 2.565, "dielectric_dependent_pbe0_with_vibrations": 2.383}, "cations": {"La": {"anions_around": 5.575, "median_bond_angstrom": 2.464}}, "largest_force_left_ev_angstrom": 0.306, "structure_from_learned_potential": {"lattice_angstrom": [[12.138, 0.0, 0.0], [0.0, 12.138, 0.0], [0.0, 0.0, 12.138]], "sites_fractional": [["La", 0.2502, 0.226, 0.05], ["La", 0.5966, 0.5911, 0.9258], ["La", 0.9358, 0.5037, 0.9704], ["N", 0.1628, 0.1352, 0.9034], ["La", 0.2241, 0.6543, 0.4261], ["La", 0.8859, 0.7945, 0.4533], ["N", 0.0685, 0.5566, 0.8286], ["O", 0.2657, 0.613, 0.6182], ["La", 0.2601, 0.2062, 0.7258], ["La", 0.524, 0.9357, 0.9301], ["La", 0.3019, 0.8115, 0.6842], ["La", 0.4972, 0.4519, 0.2268], ["N", 0.1225, 0.1705, 0.4574], ["N", 0.1769, 0.2887, 0.2266], ["La", 0.0893, 0.7326, 0.9393], ["La", 0.1228, 0.4576, 0.637], ["O", 0.5907, 0.3026, 0.1205], ["La", 0.9989, 0.8784, 0.157], ["N", 0.505, 0.7326, 0.5678], ["O", 0.614, 0.1563, 0.8986], ["O", 0.6803, 0.9351, 0.0698], ["O", 0.3059, 0.5135, 0.2767], ["La", 0.2587, 0.3134, 0.4107], ["La", 0.0103, 0.2371, 0.8916], ["N", 0.3872, 0.953, 0.7901], ["La", 0.2358, 0.4793, 0.8995], ["La", 0.6598, 0.8102, 0.686], ["O", 0.5847, 0.7553, 0.8513], ["N", 0.7915, 0.5526, 0.8479], ["La", 0.7792, 0.2915, 0.2046], ["O", 0.1736, 0.8457, 0.0762], ["La", 0.73, 0.4214, 0.688], ["La", 0.3058, 0.932, 0.2041], ["O", 0.4506, 0.2855, 0.3385], ["La", 0.7596, 0.0276, 0.4225], ["O", 0.2953, 0.7636, 0.293], ["N", 0.9146, 0.4481, 0.6011], ["La", 0.354, 0.6652, 0.1371], ["O", 0.5496, 0.4465, 0.795], ["O", 0.1268, 0.9962, 0.2622], ["O", 0.6925, 0.436, 0.3143], ["N", 0.9319, 0.9291, 0.9806], ["La", 0.6222, 0.3017, 0.4488], ["La", 0.1171, 0.9729, 0.4611], ["O", 0.6786, 0.6827, 0.0732], ["O", 0.478, 0.9686, 0.2971], ["N", 0.6788, 0.1615, 0.3166], ["O", 0.1133, 0.479, 0.4214], ["O", 0.6764, 0.8418, 0.389], ["La", 0.9524, 0.2155, 0.5779], ["O", 0.9063, 0.9405, 0.3238], ["La", 0.1281, 0.4663, 0.191], ["La", 0.2497, 0.9636, 0.9252], ["O", 0.6358, 0.9821, 0.5796], ["O", 0.5435, 0.6362, 0.2661], ["O", 0.4535, 0.4984, 0.0387], ["O", 0.3773, 0.0867, 0.0774], ["O", 0.8989, 0.2688, 0.3768], ["O", 0.7706, 0.6915, 0.5806], ["La", 0.6304, 0.6412, 0.4459], ["La", 0.684, 0.1069, 0.7243], ["O", 0.0697, 0.7636, 0.4639], ["O", 0.8999, 0.1967, 0.0869], ["La", 0.4817, 0.9076, 0.4803], ["La", 0.5139, 0.1438, 0.2194], ["La", 0.5202, 0.3131, 0.937], ["La", 0.9717, 0.9552, 0.7701], ["N", 0.4347, 0.832, 0.0805], ["La", 0.7911, 0.069, 0.989], ["O", 0.8432, 0.6379, 0.3623], ["O", 0.2881, 0.9073, 0.5195], ["O", 0.936, 0.0064, 0.5669], ["La", 0.913, 0.6257, 0.7072], ["O", 0.8709, 0.1306, 0.8046], ["O", 0.1158, 0.3787, 0.0027], ["La", 0.036, 0.1703, 0.2736], ["N", 0.0869, 0.2796, 0.7159], ["O", 0.9203, 0.4483, 0.1823], ["N", 0.1428, 0.8552, 0.7958], ["La", 0.9174, 0.4592, 0.4127], ["N", 0.3053, 0.3649, 0.6105], ["La", 0.792, 0.791, 0.9499], ["N", 0.9308, 0.6808, 0.0624], ["N", 0.7355, 0.2477, 0.5991], ["La", 0.4309, 0.5111, 0.6418], ["O", 0.3359, 0.3058, 0.8898], ["O", 0.597, 0.4717, 0.5495], ["La", 0.5942, 0.824, 0.1991], ["O", 0.2026, 0.5929, 0.0417], ["O", 0.8711, 0.7977, 0.7689], ["La", 0.7945, 0.5954, 0.1905], ["O", 0.7064, 0.9471, 0.8297]]}, "structure_after_r2scan": {"lattice_angstrom": [[11.829, 0.282, 0.034], [0.282, 12.693, -0.035], [0.034, -0.035, 12.075]], "sites_fractional": [["La", 0.2474, 0.2187, 0.0341], ["La", 0.5612, 0.5997, 0.9061], ["La", 0.94, 0.5072, 0.962], ["N", 0.1606, 0.1207, 0.8884], ["La", 0.2301, 0.6748, 0.4128], ["La", 0.8741, 0.7931, 0.4387], ["N", 0.0705, 0.5606, 0.8232], ["O", 0.255, 0.6055, 0.5838], ["La", 0.2492, 0.2121, 0.7167], ["La", 0.5391, 0.9777, 0.9521], ["La", 0.3153, 0.7627, 0.6964], ["La", 0.4945, 0.4684, 0.2282], ["N", 0.1384, 0.1652, 0.4595], ["N", 0.2064, 0.2879, 0.2234], ["La", 0.0858, 0.7297, 0.9394], ["La", 0.1093, 0.4668, 0.6422], ["O", 0.5836, 0.3161, 0.1215], ["La", 0.0154, 0.8692, 0.1827], ["N", 0.4953, 0.7322, 0.5694], ["O", 0.6202, 0.1516, 0.8926], ["O", 0.6869, 0.9228, 0.0836], ["O", 0.3036, 0.557, 0.2637], ["La", 0.2578, 0.3208, 0.4217], ["La", 0.0071, 0.2364, 0.8923], ["N", 0.4371, 0.8968, 0.7991], ["La", 0.2511, 0.4831, 0.8993], ["La", 0.6174, 0.8432, 0.6856], ["O", 0.3827, 0.6052, 0.8052], ["N", 0.7796, 0.5755, 0.841], ["La", 0.781, 0.2938, 0.2], ["O", 0.1905, 0.8221, 0.0917], ["La", 0.7406, 0.4225, 0.6991], ["La", 0.3226, 0.955, 0.1952], ["O", 0.4565, 0.3246, 0.3624], ["La", 0.7004, 0.0126, 0.3877], ["O", 0.3612, 0.7964, 0.3018], ["N", 0.9085, 0.4782, 0.5918], ["La", 0.3352, 0.6879, 0.1245], ["O", 0.565, 0.4348, 0.8068], ["O", 0.1291, 0.9997, 0.2595], ["O", 0.7018, 0.4329, 0.315], ["N", 0.9431, 0.9189, 0.0081], ["La", 0.6433, 0.3094, 0.4541], ["La", 0.1136, 0.9707, 0.4644], ["O", 0.6551, 0.6829, 0.0546], ["O", 0.4876, 0.0037, 0.308], ["N", 0.6699, 0.1774, 0.3089], ["O", 0.1134, 0.4657, 0.4031], ["O", 0.6512, 0.827, 0.3797], ["La", 0.9608, 0.2125, 0.5674], ["O", 0.8826, 0.943, 0.3329], ["La", 0.1321, 0.462, 0.1855], ["La", 0.2751, 0.9436, 0.9176], ["O", 0.635, 0.9923, 0.5758], ["O", 0.5726, 0.6263, 0.2698], ["O", 0.452, 0.5165, 0.0359], ["O", 0.4034, 0.1027, 0.0709], ["O", 0.9058, 0.2764, 0.3727], ["O", 0.7627, 0.736, 0.5882], ["La", 0.6368, 0.6391, 0.461], ["La", 0.7125, 0.1043, 0.726], ["O", 0.0658, 0.7797, 0.3874], ["O", 0.9203, 0.1857, 0.1043], ["La", 0.4464, 0.8776, 0.4555], ["La", 0.4929, 0.1803, 0.2344], ["La", 0.5278, 0.308, 0.9369], ["La", 0.9955, 0.9544, 0.7897], ["N", 0.4322, 0.8567, 0.0711], ["La", 0.8147, 0.054, 0.0203], ["O", 0.8311, 0.6402, 0.3577], ["O", 0.2623, 0.8585, 0.5238], ["O", 0.9777, 0.0194, 0.5979], ["La", 0.8954, 0.6437, 0.7071], ["O", 0.8774, 0.1121, 0.8391], ["O", 0.1169, 0.3763, 0.9998], ["La", 0.0546, 0.1778, 0.2713], ["N", 0.0727, 0.288, 0.7157], ["O", 0.9132, 0.4455, 0.1697], ["N", 0.1697, 0.8483, 0.8118], ["La", 0.9148, 0.4618, 0.4027], ["N", 0.2936, 0.366, 0.6237], ["La", 0.7957, 0.7873, 0.9601], ["N", 0.9207, 0.6673, 0.0612], ["N", 0.7511, 0.2501, 0.6164], ["La", 0.4241, 0.4985, 0.6458], ["O", 0.3382, 0.3032, 0.8903], ["O", 0.6061, 0.4738, 0.5595], ["La", 0.5818, 0.8072, 0.193], ["O", 0.194, 0.5887, 0.0456], ["O", 0.9295, 0.7909, 0.809], ["La", 0.7781, 0.5897, 0.1834], ["O", 0.7045, 0.9309, 0.8364]]}, "run_times": ["r²SCAN and HSE06 on the channel's crystal in our DFT code (8 atoms): 8 s on 16 vCPUs (Intel Xeon).", "melt, quench and vibrations of the glass with PET-MAD, 6 runs (92 atoms): 809 to 1,671 s each on 4 vCPUs (AMD EPYC, Intel Xeon).", "r²SCAN relaxation of the glass in our DFT code, 6 runs (92 atoms): 412 to 1,314 s each on 16 vCPUs (AMD EPYC).", "levels of the glass in our DFT code, once with HSE06 and twice with dielectric-dependent PBE0, 6 runs (92 atoms): 327 to 481 s each on 16 vCPUs (AMD EPYC).", "melt and quench of the insulator on the channel with PET-MAD, 10 runs (266 atoms): 632 to 1,019 s each on 16 vCPUs (AMD EPYC, Intel Xeon).", "r²SCAN relaxation of the stack in our DFT code, 10 runs (362 atoms): 294 to 663 s each on 16 vCPUs (AMD EPYC, Intel Xeon)."]}